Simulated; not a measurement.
{"capacitor": "A film of polar (Pca2₁) Hf₀.₅Zr₀.₅O₂ (111), 6 cation planes thick, at the polar bulk's lattice, between Pd(111) electrodes", "model": "It's a periodic stack at 0 K, which starts as one domain with abrupt, coherent interfaces, though the search may move their outermost anions. One slab of the electrode joins the film's top to the next image's bottom, which shorts the capacitor. The cell's area is 45.3 Å², each plane has 4 of the film's cations, and the electrodes are strained onto it. The alloy is one ordered arrangement, with the same composition in every layer, so its gap can differ from a random alloy's. Unless a change is named, the film starts stoichiometric, with each face ending in a whole plane of O, one for each outermost cation. Its polar axis is at about 55° to its normal. Polarisation is counted from the cubic fluorite's, with every O kept between its two planes of cations.", "method": "Plane-wave PAW DFT in VASP 6.6.1 at 520 eV, with 4 irreducible k-points, Gaussian smearing of 0.15 eV and no spin. For each face the learned potential PET-MAD proposed structures, from a basin-hopping search of the registry and the outermost atoms' places, at one orientation of the electrode. Where it found several low ones, they were ranked by three DFT steps each, in a film of 4 cation planes whose middle was held as in the bulk. The whole stack's atoms and its third cell vector were then relaxed in r²SCAN+rVV10, with PET-MAD proposing the steps. Every other method is a single point on that structure. A barrier is the distance from the Fermi level to the film's band edge, extrapolated to its outermost cations along the straight line of the electrostatic potential at its middle's atoms, whose slope is the field. In a polar (001) fluorite that line is fitted with a tail from each face, which falls to 31% a plane, so its field is the one that the middle would have without the faces' distortions. r²SCAN+rVV10's edges are those of a crystal that repeats the film's middle, on a Γ-centred mesh and without spin–orbit coupling. Each other method's edges are those, moved by its difference from r²SCAN+rVV10 in the bulk. r²SCAN+rVV10, PBEsol, LDA and RPBE, whose gaps are too small, are each self-consistent in the whole stack, as is TASK, whose gap is wider. The values with HSE06's edges keep r²SCAN+rVV10's potential and Fermi level in the stack. The polarisation is the Berry phase of the crystal that repeats the middle, and the displacement field adds the electrons' response to the film's field, by PBEsol's optical permittivity. A layer's offset is null where it lacks a fifth or more of the bulk's anions. A contact is a pair within 1.2 times the sum of its covalent radii, and isn't a bond where anions lie between two metals.", "known_errors": "These ideal interfaces miss our marks against measured ones, which are rough, oxidised and full of defects. Our 52 barriers with HSE06's edges are a mean of 0.6 eV (28%) off, counting three that we couldn't calculate as wholly wrong, and their changes between electrodes 0.47 eV (94%), with 71% of signs right. In GaN the Fermi level always came out too near the valence band, by up to 1.2 eV. In our own tests, HSE06 in the whole stack differed from its edges alone by a mean of 0.15 eV, and by up to 0.7 (25%). An electrode twice as thick moved two stacks' barriers by up to 0.07 eV (3%), and Quantum ESPRESSO matched VASP's PBEsol barriers to a mean of 0.01 eV (under 1%). The barriers' changes on switching also miss our mark. Eight are a mean of 0.7 eV (130%) from measured ones, which is worse than guessing no change. SrRuO₃'s screening length on BaTiO₃ is 2.1 and 3.4 times two measured ones. An electrode twice as thick moved two stacks' changes by 0.05 eV (14 and 10%). Faces of nearly the same energy can have very different barriers, and the search can miss a lower one. Between HfO₂, Hf₀.₅Zr₀.₅O₂ and ZrO₂ on one electrode, beyond the usual shift between those films, 30% of the barriers differed by over 0.25 eV (14% of their mean), and the worst by 2.5 eV, which can reverse the change on switching. So such a difference may come from the face that was found, and not from the film or electrode.", "numerical_checks": "The relaxation took 4 DFT points, and left a largest force of 0.017 eV/Å. A single point with spin ended with moments of up to 0.43 µB, on Pd, and an energy 0.284 eV a cell lower. A finer k-mesh moves PBEsol's barriers by up to 0.014 eV (0.3% of its gap), and the voltage across the film from -0.158 to -0.149 V (by 5%). Spin moves r²SCAN+rVV10's barriers by up to 0.015 eV (0.3% of its gap), and the voltage across the film from -0.172 to -0.172 V (by 0%).", "the_film's_bulk": {"lattice": "stress-free", "atoms_in_its_cell": 12, "that_cell's_r²SCAN+rVV10_edges_A": [5.245, 5.035, 5.057], "angles_deg": [90.0, 90.0, 90.0], "gaps_eV": {"r²SCAN+rVV10": 4.59, "PBEsol": 4.03, "LDA": 3.97, "RPBE": 4.14, "TASK": 5.33, "HSE06": 5.75}, "the_polar_phase's_r²SCAN+rVV10_polarisation_across_the_film_uC_per_cm2": 31.9, "its_PBEsol_optical_permittivity": 5.31}, "the_electrodes": {"crystal": "fcc Pd", "face": "Pd(111)", "r²SCAN+rVV10_bulk_a_b_c_A": [3.899, 3.899, 3.899], "principal_strains_to_fit_the_film_percent": [0.4, -2.2], "atomic_planes": 5, "atoms_in_its_first_plane": {"Pd": 7}}, "on_switching": {"about": "The downward state is the upward one inverted. Each polarity has its own lowest interfaces, so these include any change in their bonding or registry, which a real electrode may not follow. The effective screening length is ε₀ times the barrier's change over the displacement field's, and is negative where that bonding outweighs the imperfect screening.", "either_electrode": {"electron_barrier_with_the_polarisation_pointing_away_less_towards_it_eV": {"r²SCAN+rVV10": 0.17, "PBEsol": 0.16, "LDA": 0.16, "RPBE": 0.16, "TASK": 0.18, "the_methods_agree_in_sign": "yes", "PBEsol_on_a_finer_k-mesh": 0.15, "r²SCAN+rVV10_with_spin": 0.17}, "r²SCAN+rVV10_effective_screening_length_A": 0.026}}, "polarised_upwards": {"outcome": "It stays polar, with 94% of the bulk's polarisation across its middle.", "between_the_outermost_cation_planes_A": 14.74, "barriers_at_the_bottom_and_top_eV": {"HSE06's edges on r²SCAN+rVV10's line-up": {"for_electrons": [2.78, 2.6], "for_holes": [2.97, 3.15]}, "r²SCAN+rVV10": {"for_electrons": [2.35, 2.18], "for_holes": [2.24, 2.41]}, "PBEsol": {"for_electrons": [2.08, 1.92], "for_holes": [1.95, 2.1]}, "LDA": {"for_electrons": [2.03, 1.87], "for_holes": [1.94, 2.1]}, "RPBE": {"for_electrons": [2.13, 1.97], "for_holes": [2.0, 2.16]}, "TASK": {"for_electrons": [2.77, 2.59], "for_holes": [2.55, 2.73]}, "PBEsol_on_a_finer_k-mesh": {"for_electrons": [2.08, 1.93], "for_holes": [1.94, 2.09]}, "r²SCAN+rVV10_with_spin": {"for_electrons": [2.34, 2.17], "for_holes": [2.25, 2.43]}}, "upward_field_in_the_film_MV_per_cm": {"r²SCAN+rVV10": -1.2, "PBEsol": -1.1, "LDA": -1.1, "RPBE": -1.1, "TASK": -1.2}, "r²SCAN+rVV10_in_the_middle": {"upward_polarisation_of_its_structure_at_no_field_uC_per_cm2": 30.1, "upward_displacement_field_uC_per_cm2": 29.5, "strain_across_the_film_percent": 0.0}, "r²SCAN+rVV10_cation_planes_from_the_bottom": {"height_A": [0.0, 2.95, 5.9, 8.85, 11.8, 14.74], "cations'_offset_above_their_layer's_anions_A": [0.13, 0.16, 0.16, 0.16, 0.16, 0.21], "that_offset_in_the_bulk_A": [0.17, 0.17, 0.17, 0.17, 0.17, 0.17], "states_at_the_Fermi_level_per_eV_and_cation": [0.033, 0.0021, 0.00011, 0.00015, 0.0025, 0.034], "cations'_mean_Bader_charge_e": [2.62, 2.67, 2.67, 2.67, 2.67, 2.56]}, "r²SCAN+rVV10_interfaces": {"bottom": {"outermost_cations_to_the_electrode's_first_plane_A": 2.96, "that_plane's_buckling_A": 0.17, "outermost_non-metals'_heights_beyond_those_cations_A": {"O": [0.62, 0.74, 0.87, 1.07]}, "contacts_from_the_film_to_the_electrode": [{"pair": "O–Pd", "per_nm2": 6.6, "shortest_and_mean_A": [1.99, 2.1]}, {"pair": "Hf–Pd", "per_nm2": 15.5, "shortest_and_mean_A": [3.02, 3.45]}, {"pair": "Zr–Pd", "per_nm2": 13.3, "shortest_and_mean_A": [3.06, 3.42]}], "Bader_charge_of_the_electrode's_nearer_half_e_per_nm2": 0.65, "outermost_non-metals'_mean_Bader_charges_e": {"O": -1.23}, "search": "PET-MAD relaxed 192 structures, and DFT tried 4. In J/m² over the chosen one they had 0.00, 0.00, 0.05, 0.05 in r²SCAN+rVV10, roughly, and 0.00, 0.00, 0.11, 0.11 on PET-MAD."}, "top": {"outermost_cations_to_the_electrode's_first_plane_A": 2.73, "that_plane's_buckling_A": 0.27, "outermost_non-metals'_heights_beyond_those_cations_A": {"O": [-0.16, 0.6, 0.76, 0.81]}, "contacts_from_the_film_to_the_electrode": [{"pair": "O–Pd", "per_nm2": 6.6, "shortest_and_mean_A": [2.06, 2.11]}, {"pair": "Zr–Pd", "per_nm2": 17.7, "shortest_and_mean_A": [2.84, 3.36]}, {"pair": "Hf–Pd", "per_nm2": 13.3, "shortest_and_mean_A": [2.87, 3.25]}], "Bader_charge_of_the_electrode's_nearer_half_e_per_nm2": -1.2, "outermost_non-metals'_mean_Bader_charges_e": {"O": -1.25}, "search": "PET-MAD relaxed 192 structures, and DFT tried 4. In J/m² over the chosen one they had 0.00, 0.01, 0.14, 0.04 in r²SCAN+rVV10, roughly, and 0.00, 0.03, 0.13, 0.18 on PET-MAD."}}, "r²SCAN+rVV10_structure": {"formula": "O48Hf12Zr12Pd35", "cell_A": [[-3.486, 6.227, 0.0], [-7.27, 0.0, 0.0], [1.619, -2.311, 29.595]], "only_these_atoms_are_printed": "those from 0.7 Å inside the outermost cations' planes to 3.7 Å outside", "atoms_x_y_z_A": "Pd -7.85 4.56 -3.06; Pd -6.40 0.14 -3.03; Pd -5.81 2.79 -2.94; Pd -1.19 1.88 -2.93; Pd -3.81 1.01 -2.93; Pd -5.26 5.47 -2.90; Pd -3.23 3.69 -2.89; O -7.86 4.55 -1.07; O -1.10 1.63 -0.87; O -3.32 4.24 -0.74; O -5.60 1.22 -0.62; O -5.49 5.35 -0.24; Hf -0.04 0.03 -0.15; Zr -3.86 0.03 -0.01; Zr -5.16 3.24 0.01; Hf -8.93 3.29 0.15; O -3.44 2.05 0.55; O -5.02 5.54 14.14; Hf -6.70 4.31 14.57; O -8.61 3.56 14.58; Zr -3.23 4.33 14.76; Zr -1.05 1.32 14.80; Hf -4.86 1.42 14.82; O -6.53 0.17 15.34; O -2.94 1.65 15.50; O -5.03 3.45 15.54; Pd -7.27 4.98 17.31; Pd -5.85 0.49 17.40; Pd -7.85 2.33 17.44; Pd -4.68 5.88 17.50; Pd -2.63 4.10 17.52; Pd -3.20 1.42 17.53; Pd -5.26 3.21 17.58"}}, "run_times": ["r²SCAN+rVV10 relaxation of the film's bulk crystal in VASP (12 atoms): 830 s on 32 vCPUs (AMD EPYC).", "r²SCAN+rVV10, PBEsol, LDA, RPBE, TASK band edges of the film's bulk crystal in VASP (12 atoms): 117 s on 32 vCPUs (AMD EPYC).", "HSE06 band edges of the film's bulk crystal in VASP (12 atoms): 3,415 s on 32 vCPUs (AMD EPYC).", "r²SCAN+rVV10 Berry phases and PBEsol optical permittivity of the film's bulk crystal in VASP (12 atoms): 938 s on 32 vCPUs (AMD EPYC).", "r²SCAN+rVV10 relaxation of an electrode's bulk crystal in VASP (4 atoms): 240 s on 16 vCPUs (AMD EPYC).", "search for an interface's structure with the learned potential PET-MAD, 2 runs (71 atoms): 285 to 432 s each on 32 vCPUs (AMD EPYC, Intel Xeon).", "first relaxation of a capacitor with the learned potential PET-MAD, 8 runs (83 to 107 atoms): 12 to 20 s each on 8 vCPUs (AMD EPYC, Intel Xeon).", "r²SCAN+rVV10 relaxation of a capacitor in VASP, with steps from PET-MAD, 8 runs (83 to 107 atoms): 743 to 2,669 s each on 32 vCPUs (AMD EPYC, Intel Xeon).", "r²SCAN+rVV10 single point of a capacitor in VASP, with Bader charges by critic2 (107 atoms): 696 s on 32 vCPUs (AMD EPYC).", "PBEsol, LDA, RPBE single points of a capacitor in VASP (107 atoms): 782 s on 32 vCPUs (AMD EPYC).", "PBEsol single point of a capacitor in VASP (107 atoms): 1,078 s on 32 vCPUs (Intel Xeon).", "r²SCAN+rVV10 single point of a capacitor with spin in VASP (107 atoms): 1,438 s on 32 vCPUs (AMD EPYC).", "TASK single point of a capacitor in VASP (107 atoms): 1,180 s on 32 vCPUs (AMD EPYC).", "r²SCAN+rVV10 band edges and Berry phase of a crystal that repeats the film's middle in VASP (12 atoms): 109 s on 32 vCPUs (AMD EPYC)."]}